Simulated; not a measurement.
{"formula": "C14H38N4NiO10", "space_group": "P-1", "property": "Bader charges", "method": {"name": "r²SCAN+rVV10, with Bader's analysis of the density", "program": "our DFT code", "known_error": "In our tests on over 100 crystals, our DFT code's and VASP's mean charges of an element differed by 0.01 e in the median, and by about 0.3 e at most, in perchlorates, where our DFT code's match a calculation with all the electrons."}, "notes": ["Sites are numbered by element in the order of the structure's list, and are given only where an element's atoms differ by 0.05 e or more.", "A Bader charge is not an oxidation state: in a salt it's usually smaller, and in an alloy it also counts how the atoms share the space.", "Our own script averages the atoms' charges, and gives any maximum of the density on a bond between two like atoms of a non-metal or metalloid to those atoms.", "The remaining notes are on the crystal's structure and ground state.", "Without a U, the gap in r²SCAN+rVV10 of a compound with moments on an open d shell can be several times too narrow.", "r²SCAN+rVV10 can choose the wrong magnetic order, or give one to a crystal that really has none."], "caution": "The crystal's structure or ground state is in some doubt; see the notes after the results.", "structure": {"cell": {"a": 6.904, "b": 8.768, "c": 9.155, "alpha": 73.03, "beta": 79.16, "gamma": 83.8}, "sites": [["N", "2i", 0.0163, 0.0218, 0.2163], ["N", "2i", 0.0965, 0.7625, 0.0512], ["H", "2i", 0.0399, 0.0948, 0.544], ["H", "2i", 0.0665, 0.7866, 0.6792], ["H", "2i", 0.0317, 0.6395, 0.4442], ["H", "2i", 0.1011, 0.3239, 0.048], ["H", "2i", 0.0927, 0.5403, 0.2228], ["H", "2i", 0.1356, 0.3458, 0.7835], ["H", "2i", 0.1436, 0.5917, 0.9212], ["H", "2i", 0.161, 0.0332, 0.2209], ["H", "2i", 0.2076, 0.1272, 0.6529], ["H", "2i", 0.224, 0.7467, 0.3162], ["H", "2i", 0.2469, 0.7642, 0.0406], ["H", "2i", 0.2545, 0.8532, 0.7474], ["H", "2i", 0.3608, 0.1427, 0.9522], ["H", "2i", 0.4409, 0.9129, 0.3928], ["H", "2i", 0.4294, 0.0974, 0.3531], ["H", "2i", 0.4561, 0.3192, 0.0807], ["H", "2i", 0.4003, 0.0217, 0.851], ["H", "2i", 0.4591, 0.3763, 0.6577], ["H", "2i", 0.4848, 0.4001, 0.9028], ["Ni", "1a", 0, 0, 0], ["C", "2i", 0.0236, 0.6618, 0.2071], ["C", "2i", 0.0515, 0.1161, 0.6544], ["C", "2i", 0.0551, 0.7021, 0.9269], ["C", "2i", 0.0656, 0.7296, 0.3328], ["C", "2i", 0.0981, 0.8289, 0.7736], ["C", "2i", 0.4814, 0.376, 0.3596], ["C", "2i", 0.4907, 0.4918, 0.5756], ["O", "2i", 0.3013, 0.0581, 0.9274], ["O", "2i", 0.4165, 0.0087, 0.3098], ["O", "2i", 0.467, 0.2953, 0.9809], ["O", "2i", 0.4704, 0.2355, 0.4462], ["O", "2i", 0.4674, 0.4163, 0.2172]], "relaxed_in": "r²SCAN+rVV10", "starting_structure": "a measured one from the Crystallography Open Database"}, "values": {"mean_charges_e": {"N": -1.12, "H": 0.26, "Ni": 1.22, "C": 0.43, "O": -1.28}, "charges_of_unlike_sites_e": {"H1": 0.0, "H2": 0.01, "H3": 0.01, "H4": 0.04, "H5": 0.01, "H6": 0.02, "H7": 0.02, "H8": 0.43, "H9": 0.05, "H10": 0.01, "H11": 0.44, "H12": 0.05, "H13": 0.65, "H14": 0.62, "H15": 0.63, "H16": 0.64, "H17": 0.63, "H18": 0.07, "H19": 0.63, "C1": 0.34, "C2": 0.34, "C3": 0.32, "C4": 0.02, "C5": 0.33, "C6": 1.73, "C7": -0.05}, "mean_basin_volumes_Å3": {"N": 9.9, "H": 4.7, "Ni": 9.0, "C": 8.1, "O": 17.4}}, "ground_state": {"method": "r²SCAN+rVV10", "program": "our DFT code", "energy_above_hull_meV_per_atom": 85, "magnetic_order": "ferromagnetic", "kind_of_order_is_decided_in_this_method": false}, "notes_on_the_results": {"notes": ["The remaining notes are on the crystal's structure and ground state.", "The magnetic order is undecided, since the lowest states are too close to rank with confidence."]}, "run_times": {"this_property": ["Our DFT code, r²SCAN+rVV10 single point with Bader charges (67 atoms, 96 k-points, spin-polarised): 2.5 min on 16 vCPUs (Intel Xeon)."]}}